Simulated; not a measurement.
{"material": "amorphous Al₄₉Si₃₄La₁₇ oxynitride with 8% N", "family": "silicate glasses and oxynitrides", "design": {"base": "Al", "second": "Si", "second_percent": 34, "third": "La", "third_percent": 17, "fourth": null, "fourth_percent": 0, "nitrogen": 8}, "nominal_atomic_percent": {"Al": 18.8, "La": 6.52, "N": 4.93, "O": 56.69, "Si": 13.05}, "method": "One cell of this glass, which learned potentials quenched from the melt and DFT then relaxed. One cell's values scatter about the glass's. Springs kept the hot anions from pairing. So fast a quench leaves more disorder than a real glass has, and the composition may really crystallise or unmix. VASP then calculated the cells in r²SCAN+rVV10 at one k-point, without spin. A learned potential proposes how the ions follow a strain or a field, and directions in which it slides are pinned. That can leave one cell's modulus a fifth too high. The moduli are Voigt's averages, an upper bound. Neighbours are counted within 1.32 times the cation's usual distance to its three nearest anions, and their means are over the cations. The mean bond length averages each kind of bond's median. The formation energy is from the elements' crystals and molecules, with no correction. The electrons' responses are plain r²SCAN's. The spectrum is of independent electrons on a finer mesh, with the empty bands raised by HSE06's shift. Tauc's line is fitted where α is 30,000 to 200,000 per cm, and no gap is given where it ends well below the cells' lowest transitions. The index is at 633 nm, from ε∞ in a finite field, with that spectrum's dispersion.", "check_against_measurements": {"summary": "Against measurements on dense films and bulk glasses of oxides and oxynitrides, this method's mean error, and its root-mean-square error in a change, were: density 1% low and 5% (45 cases); Young's modulus 18% low and 21% (29 cases); index 1% high and 3% (34 cases); dielectric constant κ 3% low and 37% (76 cases); Tauc gap 13% low and 23% (31 cases, and 1 with no value). Over amorphous materials of all sorts, they were 1% high and 2% for 50 bond lengths, and 1% high and 13% for 53 coordination numbers. No formation energy or thermal conductivity was compared.", "properties": {"density": {"bar": "met", "least_change_taken_as_resolved": "12%"}, "Young's modulus": {"bar": "missed, with an error in a change of 21% (23% among films), against a bar of 11% and 64% for predicting no change", "least_change_taken_as_resolved": "26%"}, "refractive index": {"bar": "missed, with an error in a change of 4.1% among films, against a bar of 3.5% and 19% for predicting no change", "least_change_taken_as_resolved": "7%"}, "dielectric constant κ": {"bar": "missed, with an error in a change of 37% (45% among films), against a bar of 15% and 90% for predicting no change", "least_change_taken_as_resolved": "57%"}, "Tauc gap": {"bar": "missed, with an error in a change of 23%, against a bar of 9% and 39% for predicting no change", "least_change_taken_as_resolved": "26%"}, "mean bond length": {"bar": "missed, with an error in a change of 2.7% among films, against a bar of 2% and 22% for predicting no change", "least_change_taken_as_resolved": "4%"}, "mean coordination number": {"bar": "missed, with an error in a change of 13% (15% among films), against a bar of 10% and 69% for predicting no change", "least_change_taken_as_resolved": "17%"}}}, "atoms_in_the_cell": {"Al": 18, "La": 7, "N": 5, "O": 56, "Si": 13}, "density_g_per_cm3": 3.597, "youngs_modulus_gpa": 108.568, "mean_coordination": 4.737, "mean_bond_length_angstrom": 1.966, "formation_energy_ev_per_atom": -3.063, "static_dielectric_constant": 8.843, "refractive_index": 1.724, "tauc_gap_ev": 5.033, "bulk_modulus_gpa": 88.295, "shear_modulus_gpa": 41.916, "electronic_dielectric_constant": 2.921, "hse06_gap_between_levels_at_gamma_ev": 4.772, "failures": [], "structure_from_the_learned_potential": {"cubic_cell_side_angstrom": 10.882, "positions_angstrom": {"Al": [[9.193, 10.469, 4.588], [6.232, 9.393, 4.987], [9.538, 9.236, 7.789], [1.171, 5.847, 9.851], [5.061, 8.586, 2.125], [3.814, 4.541, 5.718], [6.302, 4.119, 5.991], [3.048, 7.123, 7.045], [7.965, 4.019, 10.532], [8.766, 1.578, 1.394], [8.403, 6.062, 8.152], [1.718, 8.506, 8.882], [9.085, 6.683, 0.023], [7.506, 7.973, 2.466], [0.703, 3.053, 0.853], [4.368, 1.97, 7.732], [10.853, 7.011, 6.451], [5.333, 4.129, 0.953]], "La": [[0.809, 1.207, 5.941], [7.971, 1.075, 7.025], [6.612, 0.178, 10.119], [10.743, 5.691, 3.383], [10.425, 0.387, 9.921], [1.729, 0.02, 2.057], [5.357, 6.771, 9.928]], "N": [[8.788, 5.083, 0.968], [0.527, 4.782, 8.44], [8.482, 10.399, 8.786], [2.016, 6.226, 2.617], [5.321, 5.42, 5.211]], "O": [[8.823, 4.052, 3.513], [7.399, 2.945, 5.364], [10.69, 6.795, 10.327], [10.881, 9.756, 1.083], [10.648, 2.983, 10.236], [1.607, 4.727, 0.38], [6.321, 9.118, 3.242], [2.82, 7.202, 5.243], [1.289, 7.437, 7.424], [9.461, 1.539, 4.783], [4.155, 5.505, 0.739], [3.96, 9.743, 1.364], [3.291, 3.774, 2.212], [8.91, 9.368, 3.132], [2.004, 8.764, 3.384], [6.245, 7.735, 1.161], [4.666, 9.857, 5.601], [8.81, 8.078, 1.114], [4.034, 0.501, 10.222], [2.53, 6.948, 9.503], [3.485, 2.716, 9.061], [4.315, 7.447, 3.107], [9.81, 10.155, 6.27], [3.271, 0.713, 7.051], [4.817, 3.234, 6.539], [0.222, 9.483, 8.61], [0.039, 7.88, 4.908], [6.432, 4.348, 2.299], [3.183, 8.936, 7.697], [4.841, 6.913, 7.443], [8.526, 10.74, 0.897], [7.829, 1.767, 2.828], [7.856, 6.82, 9.603], [2.115, 1.933, 0.431], [1.54, 3.073, 6.652], [8.027, 2.264, 10.831], [4.802, 2.523, 0.532], [6.314, 4.576, 10.409], [10.08, 2.191, 7.889], [5.029, 9.118, 9.933], [2.223, 9.565, 10.277], [7.114, 5.524, 7.018], [2.791, 5.287, 6.986], [5.954, 1.301, 8.188], [8.81, 4.367, 8.885], [7.496, 10.582, 5.193], [8.072, 6.453, 3.173], [2.193, 1.651, 3.716], [9.382, 7.379, 7.367], [0.243, 5.357, 5.854], [10.526, 1.629, 1.423], [0.809, 3.615, 2.64], [1.936, 9.9, 5.721], [6.69, 7.898, 5.77], [0.159, 10.425, 4.014], [2.569, 4.146, 4.603]], "Si": [[3.563, 2.051, 10.51], [2.26, 3.22, 3.356], [9.398, 9.524, 1.576], [0.998, 9.153, 4.608], [1.288, 4.608, 6.961], [7.881, 5.004, 2.414], [10.308, 3.553, 8.774], [5.924, 6.591, 6.252], [3.403, 10.06, 6.542], [2.756, 5.198, 1.513], [3.762, 9.829, 10.602], [2.853, 7.296, 3.635], [8.368, 2.569, 4.098]]}}, "structure_relaxed_by_dft": {"cubic_cell_side_angstrom": 10.879, "positions_angstrom": {"Al": [[9.192, 10.465, 4.586], [6.225, 9.395, 4.981], [9.529, 9.241, 7.79], [1.178, 5.848, 9.844], [5.067, 8.572, 2.118], [3.813, 4.543, 5.716], [6.298, 4.122, 5.996], [3.049, 7.125, 7.038], [7.957, 4.009, 10.526], [8.765, 1.574, 1.389], [8.403, 6.06, 8.148], [1.709, 8.502, 8.884], [9.083, 6.682, 0.018], [7.511, 7.969, 2.463], [0.704, 3.048, 0.857], [4.369, 1.972, 7.731], [10.848, 7.013, 6.456], [5.326, 4.133, 0.965]], "La": [[0.793, 1.197, 5.952], [7.965, 1.072, 7.023], [6.611, 0.157, 10.122], [10.748, 5.698, 3.404], [10.438, 0.404, 9.915], [1.739, 0.015, 2.059], [5.356, 6.75, 9.909]], "N": [[8.779, 5.083, 0.958], [0.541, 4.767, 8.443], [8.476, 10.407, 8.788], [2.001, 6.241, 2.605], [5.318, 5.417, 5.212]], "O": [[8.828, 4.049, 3.511], [7.395, 2.946, 5.362], [10.683, 6.794, 10.299], [0.017, 9.744, 1.093], [10.636, 2.985, 10.246], [1.602, 4.723, 0.373], [6.32, 9.111, 3.237], [2.814, 7.207, 5.24], [1.289, 7.429, 7.43], [9.458, 1.538, 4.776], [4.149, 5.507, 0.734], [3.952, 9.72, 1.361], [3.281, 3.782, 2.211], [8.91, 9.368, 3.132], [2.02, 8.777, 3.386], [6.257, 7.729, 1.152], [4.649, 9.848, 5.584], [8.821, 8.068, 1.118], [4.04, 0.5, 10.227], [2.536, 6.954, 9.509], [3.5, 2.721, 9.07], [4.319, 7.433, 3.102], [9.799, 10.147, 6.267], [3.27, 0.71, 7.071], [4.811, 3.231, 6.538], [0.225, 9.495, 8.59], [0.05, 7.874, 4.908], [6.432, 4.359, 2.302], [3.178, 8.934, 7.699], [4.837, 6.921, 7.437], [8.53, 10.73, 0.895], [7.821, 1.77, 2.819], [7.851, 6.816, 9.6], [2.113, 1.927, 0.432], [1.553, 3.064, 6.634], [8.031, 2.254, 10.818], [4.803, 2.521, 0.555], [6.304, 4.556, 10.405], [10.082, 2.19, 7.888], [5.018, 9.102, 9.926], [2.21, 9.577, 10.266], [7.116, 5.522, 7.016], [2.79, 5.291, 6.982], [5.955, 1.297, 8.189], [8.81, 4.369, 8.885], [7.489, 10.586, 5.185], [8.083, 6.453, 3.179], [2.174, 1.657, 3.724], [9.379, 7.386, 7.37], [0.237, 5.356, 5.861], [10.527, 1.618, 1.422], [0.802, 3.623, 2.634], [1.929, 9.902, 5.729], [6.687, 7.905, 5.771], [0.156, 10.42, 4.018], [2.566, 4.167, 4.597]], "Si": [[3.57, 2.051, 10.523], [2.25, 3.226, 3.362], [9.405, 9.517, 1.575], [1.003, 9.152, 4.607], [1.292, 4.597, 6.958], [7.888, 5.008, 2.408], [10.307, 3.557, 8.782], [5.918, 6.59, 6.241], [3.398, 10.058, 6.545], [2.746, 5.206, 1.508], [3.753, 9.823, 10.593], [2.853, 7.297, 3.63], [8.362, 2.568, 4.095]]}}, "run_times": ["melt and quench on the learned potential PET-MAD-S 1.6 (with VASP's single points, to correct its pressure), 6 runs (99 to 104 atoms): 6,514 to 7,667 s each on 4 vCPUs (AMD EPYC).", "r²SCAN+rVV10 relaxation in VASP, 6 runs (99 to 104 atoms): 409 to 1,171 s each on 16 vCPUs (AMD EPYC).", "r²SCAN response to a field in VASP, 4 runs (99 atoms): 921 to 2,115 s each on 16 vCPUs (AMD EPYC, Intel Xeon).", "r²SCAN response to a field in VASP (again, by damped steps, as the Born charges had missed their sum rule) (99 atoms): 6,029 s on 16 vCPUs (AMD EPYC).", "r²SCAN+rVV10 force constants in VASP, 4 runs (99 atoms): 724 to 878 s each on 16 vCPUs (AMD EPYC).", "r²SCAN+rVV10 elastic constants in VASP, 6 runs (99 to 104 atoms): 847 to 1,632 s each on 16 vCPUs (AMD EPYC, Intel Xeon).", "HSE06 levels in VASP, 4 runs (99 atoms): 132 to 243 s each on 16 vCPUs (AMD EPYC, Intel Xeon).", "r²SCAN optical spectrum in VASP, 4 runs (99 atoms): 484 to 870 s each on 16 vCPUs (AMD EPYC)."]}